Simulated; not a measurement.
{"formula": "C11H9N3", "space_group": "P-1", "property": "electric field gradients and quadrupole couplings", "method": {"name": "r²SCAN+rVV10", "program": "dft", "known_error": "In our tests on 74 crystals, 83 quadrupole couplings of various elements lay typically 10% from the measured ones, and within 25% four times in five, though small ones can be far off."}, "notes": ["The gradients are for atoms at rest. Vzz is the tensor's principal value of largest size. A coupling is the size of eQVzz/h, for the isotope's tabulated quadrupole moment Q (Stone, IAEA, INDC(NDS)-0833, 2021). A site's number counts its element's sites in the structure's order.", "Our tests had no ²H, and no ¹⁴N in a molecule. Where water or a CH₃, NH₃ or NH₄ group turns, a measured coupling is an average, and can be far smaller.", "The remaining notes are on the crystal's structure and ground state.", "In a crystal of molecules, the gap in r²SCAN+rVV10 was typically 35 to 45% narrower than by G₀W₀ in our tests."], "caution": "Some of these results are doubtful; see the notes after them.", "structure": {"cell": {"a": 7.853, "b": 8.035, "c": 7.862, "alpha": 83.84, "beta": 76.76, "gamma": 64.35}, "sites": [["C", "2i", 0.0264, 0.2164, 0.4452], ["C", "2i", 0.0513, 0.0783, 0.1534], ["C", "2i", 0.0493, 0.3477, 0.6986], ["C", "2i", 0.1357, 0.2527, 0.5451], ["C", "2i", 0.1515, 0.5907, 0.2363], ["C", "2i", 0.1765, 0.7203, 0.4883], ["C", "2i", 0.2395, 0.4977, 0.0752], ["C", "2i", 0.2625, 0.0012, 0.0509], ["C", "2i", 0.2622, 0.6259, 0.3307], ["C", "2i", 0.297, 0.7565, 0.574], ["C", "2i", 0.3199, 0.0475, 0.2092], ["H", "2i", 0.0091, 0.0229, 0.8076], ["H", "2i", 0.0521, 0.8012, 0.9039], ["H", "2i", 0.1357, 0.376, 0.7712], ["H", "2i", 0.2895, 0.2066, 0.4962], ["H", "2i", 0.2847, 0.0803, 0.9335], ["H", "2i", 0.3267, 0.8553, 0.0193], ["H", "2i", 0.382, 0.1477, 0.1864], ["H", "2i", 0.4155, 0.5816, 0.2808], ["H", "2i", 0.4092, 0.9283, 0.2796], ["N", "2i", 0.1154, 0.1256, 0.2952], ["N", "2i", 0.3105, 0.4232, 0.9417], ["N", "2i", 0.4012, 0.7858, 0.6368]], "relaxed_in": "r²SCAN+rVV10", "starting_structure": "a measured one from the Crystallography Open Database"}, "values": {"sites": {"C1": {"Vzz_1e21_V_per_m2": 2.56, "asymmetry": 0.93}, "C2": {"Vzz_1e21_V_per_m2": 3.32, "asymmetry": 0.22}, "C3": {"Vzz_1e21_V_per_m2": 3.48, "asymmetry": 0.32}, "C4": {"Vzz_1e21_V_per_m2": 2.03, "asymmetry": 0.6}, "C5": {"Vzz_1e21_V_per_m2": -1.37, "asymmetry": 0.78}, "C6": {"Vzz_1e21_V_per_m2": 1.28, "asymmetry": 0.66}, "C7": {"Vzz_1e21_V_per_m2": -3.8, "asymmetry": 0.08}, "C8": {"Vzz_1e21_V_per_m2": -1.16, "asymmetry": 0.98}, "C9": {"Vzz_1e21_V_per_m2": 3.46, "asymmetry": 0.26}, "C10": {"Vzz_1e21_V_per_m2": -3.58, "asymmetry": 0.05}, "C11": {"Vzz_1e21_V_per_m2": 3.35, "asymmetry": 0.33}, "H1": {"Vzz_1e21_V_per_m2": 2.69, "asymmetry": 0.06, "isotope": "2H", "quadrupole_coupling_size_MHz": 0.186, "highest_NQR_line_MHz": 0.142}, "H2": {"Vzz_1e21_V_per_m2": 2.71, "asymmetry": 0.05, "isotope": "2H", "quadrupole_coupling_size_MHz": 0.187, "highest_NQR_line_MHz": 0.143}, "H3": {"Vzz_1e21_V_per_m2": 2.71, "asymmetry": 0.06, "isotope": "2H", "quadrupole_coupling_size_MHz": 0.188, "highest_NQR_line_MHz": 0.143}, "H4": {"Vzz_1e21_V_per_m2": 2.78, "asymmetry": 0.1, "isotope": "2H", "quadrupole_coupling_size_MHz": 0.192, "highest_NQR_line_MHz": 0.149}, "H5": {"Vzz_1e21_V_per_m2": 2.82, "asymmetry": 0.02, "isotope": "2H", "quadrupole_coupling_size_MHz": 0.195, "highest_NQR_line_MHz": 0.147}, "H6": {"Vzz_1e21_V_per_m2": 2.81, "asymmetry": 0.01, "isotope": "2H", "quadrupole_coupling_size_MHz": 0.194, "highest_NQR_line_MHz": 0.146}, "H7": {"Vzz_1e21_V_per_m2": 2.7, "asymmetry": 0.07, "isotope": "2H", "quadrupole_coupling_size_MHz": 0.186, "highest_NQR_line_MHz": 0.143}, "H8": {"Vzz_1e21_V_per_m2": 2.74, "asymmetry": 0.08, "isotope": "2H", "quadrupole_coupling_size_MHz": 0.189, "highest_NQR_line_MHz": 0.146}, "H9": {"Vzz_1e21_V_per_m2": 2.68, "asymmetry": 0.05, "isotope": "2H", "quadrupole_coupling_size_MHz": 0.185, "highest_NQR_line_MHz": 0.141}, "N1": {"Vzz_1e21_V_per_m2": -8.7, "asymmetry": 0.13, "Vzz_axis": "at 89° to its shortest bond (to C)", "isotope": "14N", "quadrupole_coupling_size_MHz": 4.3, "highest_NQR_line_MHz": 3.37}, "N2": {"Vzz_1e21_V_per_m2": -7.38, "asymmetry": 0.35, "Vzz_axis": "towards a neighbouring C", "isotope": "14N", "quadrupole_coupling_size_MHz": 3.65, "highest_NQR_line_MHz": 3.05}, "N3": {"Vzz_1e21_V_per_m2": -7.74, "asymmetry": 0.28, "Vzz_axis": "towards a neighbouring C", "isotope": "14N", "quadrupole_coupling_size_MHz": 3.83, "highest_NQR_line_MHz": 3.14}}}, "ground_state": {"method": "r²SCAN+rVV10", "program": "dft", "energy_above_hull_meV_per_atom": 281, "magnetic_order": "none"}, "notes_on_the_results": {"notes": ["By Löwdin's projections, N1's p orbital along the axis of Vzz holds 1.57 electrons, and the two across it 1.17 each on average; N2's p orbital along the axis of Vzz holds 1.48 electrons, and the two across it 1.14 each on average; N3's p orbital along the axis of Vzz holds 1.49 electrons, and the two across it 1.12 each on average. These counts move charge from anions to cations, so they compare only between sites with like neighbours, and to about 0.03 electron. In our tests such counts followed large changes of a gradient, but not always those of about 10%.", "Where the asymmetry is near 1, Vzz's sign and axis say little.", "The remaining notes are on the crystal's structure and ground state.", "Its volume ends 6% smaller than in the measured structure from which it began. The calculation leaves out thermal and zero-point expansion."]}, "run_times": {"this_property": ["r²SCAN+rVV10 single point with electric field gradients (46 atoms, 120 k-points): 19 s on 16 vCPUs (AMD EPYC).", "r²SCAN+rVV10 single point (46 atoms, 120 k-points): 34 s on 16 vCPUs (Intel Xeon).", "Together these used 14 vCPU-minutes."]}}